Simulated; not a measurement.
{"material": "P6₃/mmc AlTi₄N₃(0001) on P6₃/mmc Hf(10-10)", "family": "joints between two conductors", "design": {"substrate": "Hf", "film": "AlTi4N3", "fit": 1}, "method": "One abrupt interface between two stoichiometric slabs in vacuum, at 0 K, with the film strained to the substrate. Indices are on the axes of each space group's standard setting. Each crystal was relaxed beforehand in r²SCAN+rVV10 in VASP. The learned potential PET-MAD ranked its faces and endings, and with D3 chose the arrangement, and but for magnetic metals and some other magnets set the film's thinning and inner displacements and each slab's far face, which DFT holds as they are. r²SCAN+rVV10 in our DFT code (PAW, 480 eV, dipole correction) relaxed up to 6 Å on each side of the interface, and the same atoms of each slab alone, for up to three pairs of endings. The values are those of the pair with the highest work of separation less the cost of its two cuts, which is the potential's less what the bare slabs gain in DFT.", "check_against_measurements": {"summary": "The works were compared with published values for 30 pairs. The 6 pairs of solid elements, whose values rest on estimated surface energies, were 0.27 J/m² off (root mean square), but the 24 of a metal on a carbide, nitride or boride, mostly measured as liquid drops and then raised by 28% (the median by which the solid metals' calculated surface energies exceed their liquids' measured surface tensions), were 1.3 J/m² too high on average, and their differences hardly beat predicting none (1.15 against 1.26 J/m²). The work functions of 41 faces, nearly all of elements, were 0.31 eV off, and 0.11 eV too low on average. Works between other compounds, and the distance, are unchecked. About a fifth of the library was added after this comparison: most of its magnets, ordered alloys and semimetals, every crystal of over 24 atoms, and those with Pr, Nd or a noble gas.", "properties": {"work of separation": {"bar": "missed, with an error in a change of 1.18 J/m², against a bar of 0.45 and 1.44 for predicting no change", "least_change_taken_as_resolved": "1.45 J/m²"}, "contact potential": {"bar": "missed, with an error in a change of 0.41 eV, against a bar of 0.30 and 0.82 for predicting no change", "least_change_taken_as_resolved": "0.45 eV"}}}, "warnings": ["Nothing tests how far the two crystals would react in time, or whether this interface could be grown. Other faces, endings or oxygen contents can give very different values."], "substrate": {"formula": "Hf", "space_group": "P6_3/mmc", "lattice_lengths_A": [3.183, 3.183, 5.022], "face": "(10-10)", "cells_in_the_ending": 1, "outer_planes_before_relaxing": "Hf, Hf at 0.9 Å, Hf at 2.8 Å", "bare_work_function_eV": 3.99}, "film": {"formula": "AlTi4N3", "space_group": "P6_3/mmc", "lattice_lengths_A": [2.978, 2.978, 23.392], "face": "(0001)", "cells_in_the_ending": 1, "outer_planes_before_relaxing": "Ti, N at 1.2 Å, Ti at 2.4 Å", "on_the_relaxed_bare_face": "each element's outermost atom lies at a depth of 0.0 Å for Ti, 1.1 Å for N and 9.3 Å for Al", "note": "The lattice lengths are the unstrained crystal's, and the bare levels the strained film's.", "bare_work_function_eV": 4.88}, "fit": "10 cells of AlTi₄N₃(0001) on 5 of Hf(10-10), with [14-50] along [2-423], in 79.9 Å² and 130 atoms; the film is strained by +3.6% and +0.4% in the plane and −1.1% along its normal", "values": {"work_of_separation_J_per_m2": 4.09, "shortest_distance_across_A": 2.68, "contact_potential_eV": 0.89}, "standard_errors": {}, "definitions": {"work_of_separation_J_per_m2": "The energy to part the interface into two relaxed slabs, with the film still strained.", "shortest_distance_across_A": "The shortest distance between an atom of the substrate and one of the film.", "contact_potential_eV": "The film's work function less the substrate's, on the bare faces that join."}, "search": ["the learned potential PET-MAD, with D3's dispersion, relaxed 32 placings of 2 pairs of endings, and has a work of separation of 4.36 J/m² for this one", "Hf ends, before relaxing and in one cell of its face, in Hf, Hf at 0.9 Å, Hf at 2.8 Å", "AlTi₄N₃ ends, before relaxing and in one cell of its face, in Ti, N at 1.2 Å, Ti at 2.4 Å"], "other_endings": ["in the same DFT with AlTi₄N₃ ending in Al, Ti at 2.2 Å, which ranks 0.68 J/m² behind: contact potential +0.07 eV and work of separation 3.42 J/m², with a bare work function of 4.06 eV for AlTi₄N₃ and Al–Hf nearest across (its joined cell's furthest atom, of Al, moved 0.60 Å)"], "bonding": "shortest distance across 2.68 Å (Ti–Hf, the film's atom first); contacts within 1.17 times their covalent radii and 0.7 Å of both atoms' shortest: Ti–Hf 30.0 per nm² at 2.68–3.42 Å", "structure": {"cell_A": [[-6.365, 5.022, 0.0], [-3.183, -10.044, 0.0], [0.0, 0.0, 38.4]], "symbols": "Hf Hf Hf Hf Hf Hf Hf Hf Hf Hf Hf Hf Hf Hf Hf Hf Hf Hf Hf Hf Hf Hf Hf Hf Hf Hf Hf Hf Hf Hf Hf Hf Hf Hf Hf Hf Hf Hf Hf Hf Hf Hf Hf Hf Hf Hf Hf Hf Hf Hf Al Ti N Ti N Ti N Ti Al Ti N Ti N Ti N Ti Al Ti N Ti N Ti N Ti Al Ti N Ti N Ti N Ti Al Ti N Ti N Ti N Ti Al Ti N Ti N Ti N Ti Al Ti N Ti N Ti N Ti Al Ti N Ti N Ti N Ti Al Ti N Ti N Ti N Ti Al Ti N Ti N Ti N Ti", "substrate_atoms": 50, "positions_from_the_learned_potential_A": [[-3.2, -1.25, 7.58], [-4.79, -3.77, 8.47], [-4.78, -1.25, 10.25], [-6.37, -3.77, 11.19], [-3.18, -1.26, 13.02], [-4.77, -3.77, 13.94], [-4.76, -1.27, 15.83], [-6.39, -3.75, 16.61], [-3.11, -1.29, 18.73], [-4.85, -3.66, 19.21], [-6.38, -6.27, 7.58], [-4.79, 1.26, 8.47], [-4.78, 3.77, 10.25], [-6.37, 1.26, 11.19], [-6.37, -6.28, 13.02], [-4.77, 1.26, 13.94], [-7.94, -6.28, 15.8], [-6.34, 1.24, 16.62], [-6.31, -6.2, 18.53], [-4.55, 1.28, 19.21], [-6.38, 3.77, 7.58], [-1.61, -3.77, 8.47], [-1.6, -1.25, 10.25], [-3.19, -3.77, 11.19], [-6.37, 3.77, 13.02], [-1.59, -3.77, 13.94], [-1.57, -1.27, 15.82], [-3.19, -3.77, 16.66], [-6.32, 3.65, 18.56], [-1.56, -3.86, 19.21], [-3.2, -6.27, 7.58], [-1.61, 1.26, 8.47], [-4.78, -6.27, 10.25], [-3.19, 1.26, 11.19], [-3.18, -6.28, 13.02], [-4.77, -8.79, 13.94], [-4.77, -6.27, 15.8], [-3.17, 1.24, 16.6], [-3.2, -6.25, 18.69], [-1.54, 1.22, 19.12], [-6.38, -1.25, 7.58], [-7.97, -3.77, 8.47], [-7.97, -1.25, 10.25], [-3.19, -8.79, 11.19], [-6.37, -1.26, 13.02], [-7.96, -3.77, 13.94], [-7.95, -1.24, 15.82], [-3.18, -8.79, 16.59], [-6.35, -1.24, 18.66], [-8.11, -3.79, 19.18], [-4.45, -0.05, 30.82], [-5.61, 1.28, 28.62], [-6.13, -0.39, 27.49], [-4.43, -0.06, 26.31], [-5.59, 1.29, 25.08], [-6.13, -0.4, 23.85], [-4.44, -0.04, 22.68], [-5.68, 1.29, 21.63], [-1.59, -1.05, 30.82], [-2.74, 0.28, 28.62], [-3.27, -1.39, 27.49], [-1.57, -1.06, 26.31], [-2.73, 0.28, 25.08], [-3.27, -1.39, 23.84], [-1.55, -1.03, 22.63], [-2.77, 0.29, 21.56], [-3.82, -3.06, 30.82], [-4.97, -1.73, 28.62], [-5.5, -3.4, 27.49], [-3.8, -3.07, 26.31], [-4.96, -1.73, 25.08], [-5.47, -3.4, 23.86], [-3.79, -3.08, 22.67], [-4.92, -1.71, 21.47], [-6.05, -5.07, 30.82], [-7.2, -3.74, 28.62], [-7.72, -5.41, 27.49], [-6.02, -5.08, 26.31], [-7.18, -3.75, 25.08], [-7.71, -5.44, 23.83], [-5.98, -5.13, 22.64], [-7.05, -3.74, 21.63], [-5.09, 2.96, 30.82], [-6.24, 4.3, 28.62], [-6.77, 2.62, 27.49], [-5.07, 2.96, 26.31], [-6.23, 4.3, 25.08], [-6.76, 2.65, 23.85], [-5.07, 2.97, 22.62], [-6.21, 4.35, 21.47], [-7.32, 0.95, 30.82], [-2.1, -2.73, 28.62], [-2.63, -4.41, 27.49], [-7.3, 0.95, 26.31], [-2.1, -2.73, 25.08], [-2.61, -4.42, 23.87], [-7.33, 0.95, 22.71], [-2.13, -2.69, 21.6], [-3.18, -6.08, 30.82], [-4.33, -4.74, 28.62], [-4.86, -6.42, 27.49], [-3.16, -6.08, 26.31], [-4.32, -4.75, 25.09], [-4.85, -6.44, 23.83], [-3.12, -6.1, 22.66], [-4.26, -4.79, 21.59], [-5.41, -8.09, 30.82], [-6.56, -6.75, 28.62], [-3.9, 1.62, 27.49], [-5.39, -8.09, 26.31], [-6.54, -6.75, 25.08], [-3.9, 1.64, 23.85], [-5.37, -8.1, 22.66], [-6.55, -6.81, 21.46], [-6.68, -2.06, 30.82], [-7.83, -0.72, 28.62], [-8.36, -2.4, 27.49], [-6.66, -2.06, 26.31], [-7.82, -0.73, 25.09], [-8.34, -2.4, 23.85], [-6.62, -2.04, 22.64], [-7.81, -0.74, 21.5], [-8.91, -4.07, 30.82], [-3.7, -7.76, 28.62], [-1.04, 0.61, 27.49], [-8.89, -4.07, 26.31], [-3.68, -7.76, 25.08], [-1.02, 0.61, 23.84], [-8.84, -4.08, 22.67], [-3.63, -7.78, 21.56]], "relaxed_positions_A": [[-3.2, -1.25, 7.58], [-4.79, -3.77, 8.47], [-4.78, -1.25, 10.25], [-6.37, -3.77, 11.19], [-3.18, -1.26, 13.02], [-4.77, -3.77, 13.94], [-4.75, -1.27, 15.83], [-6.4, -3.75, 16.64], [-3.05, -1.32, 18.69], [-4.87, -3.62, 19.21], [-6.38, -6.27, 7.58], [-4.79, 1.26, 8.47], [-4.78, 3.77, 10.25], [-6.37, 1.26, 11.19], [-6.37, -6.28, 13.02], [-4.77, 1.26, 13.94], [-7.94, -6.28, 15.8], [-6.31, 1.24, 16.64], [-6.35, -6.16, 18.59], [-4.52, 1.26, 19.21], [-6.38, 3.77, 7.58], [-1.61, -3.77, 8.47], [-1.6, -1.25, 10.25], [-3.19, -3.77, 11.19], [-6.37, 3.77, 13.02], [-1.59, -3.77, 13.94], [-1.56, -1.28, 15.81], [-3.18, -3.76, 16.67], [-6.29, 3.64, 18.59], [-1.51, -3.89, 19.22], [-3.2, -6.27, 7.58], [-1.61, 1.26, 8.47], [-4.78, -6.27, 10.25], [-3.19, 1.26, 11.19], [-3.18, -6.28, 13.02], [-4.77, -8.79, 13.94], [-4.77, -6.26, 15.8], [-3.16, 1.25, 16.62], [-3.28, -6.21, 18.66], [-1.54, 1.17, 19.13], [-6.38, -1.25, 7.58], [-7.97, -3.77, 8.47], [-7.97, -1.25, 10.25], [-3.19, -8.79, 11.19], [-6.37, -1.26, 13.02], [-7.96, -3.77, 13.94], [-7.96, -1.23, 15.84], [-3.17, -8.79, 16.61], [-6.34, -1.23, 18.62], [-8.14, -3.73, 19.19], [-4.46, -0.06, 30.86], [-5.61, 1.28, 28.65], [-6.14, -0.4, 27.52], [-4.44, -0.06, 26.34], [-5.61, 1.28, 25.12], [-6.15, -0.4, 23.87], [-4.47, -0.05, 22.69], [-5.68, 1.29, 21.65], [-1.6, -1.06, 30.86], [-2.75, 0.27, 28.65], [-3.28, -1.4, 27.52], [-1.58, -1.07, 26.34], [-2.74, 0.27, 25.11], [-3.29, -1.39, 23.86], [-1.57, -1.04, 22.66], [-2.79, 0.29, 21.58], [-3.83, -3.07, 30.86], [-4.98, -1.74, 28.65], [-5.5, -3.41, 27.52], [-3.81, -3.08, 26.34], [-4.98, -1.73, 25.12], [-5.49, -3.4, 23.89], [-3.81, -3.07, 22.7], [-4.95, -1.72, 21.5], [-6.05, -5.08, 30.86], [-7.21, -3.75, 28.65], [-7.73, -5.42, 27.52], [-6.03, -5.08, 26.34], [-7.2, -3.75, 25.12], [-7.73, -5.44, 23.85], [-6.0, -5.13, 22.68], [-7.09, -3.75, 21.65], [-5.1, 2.96, 30.86], [-6.25, 4.29, 28.65], [-6.78, 2.62, 27.52], [-5.08, 2.95, 26.34], [-6.25, 4.29, 25.11], [-6.79, 2.64, 23.87], [-5.09, 2.98, 22.65], [-6.26, 4.34, 21.48], [-7.33, 0.95, 30.86], [-2.11, -2.74, 28.65], [-2.64, -4.42, 27.52], [-7.31, 0.94, 26.34], [-2.11, -2.73, 25.12], [-2.63, -4.42, 23.88], [-7.35, 0.94, 22.72], [-2.16, -2.7, 21.59], [-3.19, -6.08, 30.86], [-4.34, -4.75, 28.65], [-4.87, -6.42, 27.52], [-3.17, -6.09, 26.34], [-4.34, -4.76, 25.12], [-4.87, -6.43, 23.86], [-3.14, -6.1, 22.67], [-4.29, -4.77, 21.6], [-5.42, -8.09, 30.86], [-6.57, -6.76, 28.65], [-3.91, 1.61, 27.52], [-5.4, -8.1, 26.34], [-6.57, -6.75, 25.11], [-3.92, 1.63, 23.87], [-5.39, -8.09, 22.67], [-6.59, -6.81, 21.48], [-6.69, -2.07, 30.86], [-7.84, -0.73, 28.65], [-8.37, -2.41, 27.52], [-6.67, -2.07, 26.34], [-7.84, -0.74, 25.12], [-8.37, -2.4, 23.87], [-6.64, -2.05, 22.67], [-7.84, -0.74, 21.52], [-8.92, -4.07, 30.86], [-3.7, -7.76, 28.65], [-1.05, 0.61, 27.52], [-8.9, -4.08, 26.34], [-3.7, -7.76, 25.12], [-1.05, 0.6, 23.86], [-8.87, -4.09, 22.69], [-3.66, -7.79, 21.58]], "largest_force_eV_per_A": 0.073}, "run_times": ["structure search with the learned potential PET-MAD and D3 (130 atoms): 143 s on 16 vCPUs (Intel Xeon).", "r²SCAN+rVV10 relaxation of a slab in our DFT code, 5 runs (50 to 130 atoms): 55 to 589 s each on 16 vCPUs (AMD EPYC, Intel Xeon).", "r²SCAN+rVV10 single point of a slab in our DFT code, 5 runs (50 to 130 atoms): 51 to 1,161 s each on 16 vCPUs (AMD EPYC, Intel Xeon)."]}